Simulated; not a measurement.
{"formula": "LiTlThSe3", "space_group": "Cmcm", "property": "spin–orbit splittings at the band edges", "method": {"name": "r²SCAN with spin–orbit coupling", "program": "dft", "known_error": "In our tests on 11 semiconductors with no atom heavier than tellurium, r²SCAN's split-off energies were typically 5% under the measured ones (in Carrier and Wei, arXiv:cond-mat/0403409), while its gaps are usually too narrow, and its spin splittings have had only one test against measurement (Sakano et al., arXiv:1205.3005)."}, "notes": ["The bands, and so the gap, were made self-consistent with spin–orbit coupling, with no atom moved.", "The crystal has an inversion, which with time reversal keeps every level twofold, so no band's spins are split.", "Coordinates of k are in the reciprocal axes of the conventional cell.", "The remaining notes are on the crystal's structure and ground state.", "The gap in r²SCAN+rVV10 is typically 20 to 30% too narrow, by our tests."], "values": {"r²SCAN_gap_without_the_coupling_eV": 2.4, "r²SCAN_gap_with_the_coupling_eV": 2.33, "valence_top_at": "Γ", "conduction_bottom_at": "zone-boundary point k = (0, 1, 0)", "valence_spin_splitting_meV": 0, "valence_spin_splitting_coefficient_α_eV_Å": 0, "conduction_spin_splitting_meV": 0, "conduction_spin_splitting_coefficient_α_eV_Å": 0}, "structure": {"cell": {"a": 4.308, "b": 13.811, "c": 11.199}, "sites": [["Li", "4c", 0, 0.4577, 0.25], ["Tl", "4c", 0, 0.7406, 0.25], ["Th", "4a", 0, 0, 0], ["Se", "4c", 0, 0.0604, 0.25], ["Se", "8f", 0, 0.3661, 0.0555]], "relaxed_in": "r²SCAN+rVV10", "starting_structure": "a calculated one from the Open Quantum Materials Database"}, "ground_state": {"method": "r²SCAN+rVV10", "program": "dft", "energy_above_hull_meV_per_atom": 21, "magnetic_order": "none"}, "notes_on_the_results": {"notes": ["Without the coupling, neither edge is a threefold level that lies clear of the other bands, so no split-off energy is given."]}, "run_times": {"this_property": ["r²SCAN single point, 2 runs (12 atoms): 15 s (40 k-points) and 20 s (108 k-points) on 4 vCPUs (Intel Xeon).", "r²SCAN single point with band energies (12 atoms, 40 k-points, bands at 53 k-points): 8 s on 16 vCPUs (AMD EPYC).", "r²SCAN single point with band energies, 3 runs (12 atoms, 40 k-points): from 10 s (bands at 8 k-points) to 16 s (bands at 25 k-points) on 4 vCPUs (Intel Xeon), summing to 36 s.", "r²SCAN+SOC single point with band energies (12 atoms, 40 k-points, with a search for the band edges over many further k-points): 21 s on 16 vCPUs (Intel Xeon).", "Together these used 12 vCPU-minutes."]}}